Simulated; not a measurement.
{"formula": "Sn4Bi3", "space_group": "R-3m", "property": "plasma frequency and Fermi velocity", "method": {"name": "r²SCAN+rVV10", "program": "The DFT code and BoltzTraP2 26.3.1", "known_error": "In our tests on 28 metals, its plasma frequencies missed the measured ones by 13% in the median and were mostly too high, most of all in the magnets Fe and FeSn, at 1.7 and 2.6 times the measured."}, "notes": ["BoltzTraP2 interpolated the bands from 6272 irreducible k-points. The sums over the Fermi surface are at 300 K, without spin–orbit coupling. The plasma frequency is Drude's, unscreened. All electrons are taken to have one mean free path λ, which isn't calculated. Correlations that make electrons heavier are left out."], "values": {"plasma_frequency_eV": 7.0, "rms_fermi_velocity_1e5_m_per_s": 12.3, "resistivity_times_mean_free_path_1e-16_ohm_m2": 13.1, "lowest_plasma_frequency_eV": 5.96, "highest_plasma_frequency_eV": 7.47, "resistivity_times_mean_free_path_along_best_axis_1e-16_ohm_m2": 11.8, "resistivity_times_mean_free_path_along_worst_axis_1e-16_ohm_m2": 16.8}, "structure": {"cell": {"a": 4.432, "c": 37.944}, "sites": [["Sn", "6c", 0, 0, 0.143], ["Sn", "6c", 0, 0, 0.2861], ["Bi", "3a", 0, 0, 0], ["Bi", "6c", 0, 0, 0.4311]], "relaxed_in": "r²SCAN+rVV10", "starting_structure": "a calculated one from the Alexandria database"}, "ground_state": {"method": "r²SCAN+rVV10", "program": "dft", "energy_above_hull_meV_per_atom": 79, "magnetic_order": "none"}, "notes_on_the_results": {"notes": ["The plasma frequency is 7.47 eV in the ab plane and 5.96 along c, with a root mean square of 7.00. On their own k-mesh, these sums have 0.38 states per eV and atom at the Fermi level.", "The resistivity times λ is 11.8 × 10⁻¹⁶ Ω m² in the ab plane and 16.8 along c, with a harmonic mean of 13.1.", "The remaining notes are on the crystal's structure and ground state.", "The crystal's relaxation began in space group C2/m with 7 atoms in the primitive cell, and ended within 0.03 Å of the higher symmetry of space group R-3m."]}, "run_times": {"this_property": ["r²SCAN+rVV10 single point with band energies (7 atoms, 338 k-points, bands at 49 k-points): 26 s on 4 vCPUs (Intel Xeon).", "r²SCAN+rVV10 single point with band energies, 12 runs (7 atoms, 338 k-points): from 8 s (bands at 111 k-points) to 82 s (bands at 1,914 k-points) on 16 vCPUs, summing to 6.2 min.", "BoltzTraP2, band interpolation and Boltzmann transport, 5 runs (7 atoms, 7 bands): from 13 s (111 irreducible k-points) to 39 s (1,914 irreducible k-points) on 4 vCPUs (AMD EPYC), summing to 96 s.", "BoltzTraP2, band interpolation and Boltzmann transport (7 atoms, 7 bands, 6,272 irreducible k-points): 2.5 min on 32 vCPUs (Intel Xeon).", "Together these used 3.1 vCPU-hours."]}}